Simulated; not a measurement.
{"formula": "Sc2Si2O7", "space_group": "Fd-3m", "property": "orbital make-up of the electronic states", "method": {"name": "r²SCAN, with Löwdin's projections of the states", "program": "our DFT code", "known_error": "In our tests on 61 crystals, our DFT code and VASP agreed within 0.05 eV on a centre and 1 point on a share nine times in ten, but another choice of orbitals often changes a share by 10 to 60% of itself, and typically moves a centre by 0.1 eV, or by 0.3 for an early metal's d and 0.7 for a metal's p."}, "notes": ["Our DFT code projects the states on free atoms' orbitals, made orthogonal by Löwdin's method, and our own script averages over energy, so counts and shares are approximate.", "A shell's centre is the mean energy of the middle 80% of its filled states, over all its element's atoms, and its marks are the means around their 10% and 90% points. Its count includes its share of the bonds, so a formally empty shell has one too.", "What a shell has below the lowest energy that is counted, as in the 2s bands of N, O and F, is left out, so its count can be short.", "Energies are from the valence-band top, and states are counted down to −12 eV. A shell may have gaps between its marks, so its centre is a mean and needn't be a level. Weight in a distant band can pull a mark far out, and the centre too.", "The shares of the highest filled and the lowest empty state are means over any states that are degenerate with them. Those within 0.3 eV can differ, since a flatter band nearby can outweigh that state.", "The rest of the states lies in shells that aren't named, such as most elements' outer s, or in no orbital, as between the atoms. Most metals' empty p shells aren't projected on, so their neighbours' counts and shares take in part of that weight.", "The d shell of Sc is wide enough to take in part of the neighbours' states, so its weight in the filled states can be too high.", "The remaining notes are on the crystal's structure and ground state.", "The measured crystal that matches it was made under high pressure, and may be only metastable at normal pressure.", "A real form can lie above another if it is made at high pressure or temperature. DFT can also misrank two forms, as r²SCAN puts rutile above anatase, and hcp Co above bcc.", "The gap in r²SCAN is typically 20 to 30% too narrow, by our tests."], "caution": "The crystal's structure or ground state is in some doubt; see the notes after the results.", "structure": {"origin_choice": 2, "cell": {"a": 9.286}, "sites": [["Sc", "16c", 0, 0, 0], ["Si", "16d", 0.5, 0.5, 0.5], ["O", "8a", 0.125, 0.125, 0.125], ["O", "48f", 0.4261, 0.125, 0.125]], "relaxed_in": "r²SCAN", "starting_structure": "a measured one from the Crystallography Open Database"}, "values": {"filled_shells": {"Sc 3d": {"electrons_per_atom": 1.2, "centre_eV": -3.19, "lower_mark_eV": -5.4, "upper_mark_eV": -1.1}, "Si 3p": {"electrons_per_atom": 0.9, "centre_eV": -5.28, "lower_mark_eV": -7.6, "upper_mark_eV": -2.4}, "O 2p": {"electrons_per_atom": 5.1, "centre_eV": -3.04, "lower_mark_eV": -6.3, "upper_mark_eV": -0.9}}, "shares_within_0.3_eV_of_the_valence_band_top_percent": {"O 2p": 95, "Sc 3d": 3, "the rest": 1}, "shares_within_0.3_eV_of_the_conduction_band_bottom_percent": {"Sc 3d": 90, "O 2p": 8, "the rest": 2}, "shares_of_the_highest_filled_state_percent": {"O 2p": 97, "Sc 3d": 2, "the rest": 1}, "shares_of_the_lowest_empty_state_percent": {"Sc 3d": 88, "O 2p": 7, "the rest": 4}}, "ground_state": {"method": "r²SCAN", "program": "our DFT code", "energy_above_hull_meV_per_atom": 68, "magnetic_order": "none"}, "notes_on_the_results": {"notes": ["The remaining notes are on the crystal's structure and ground state.", "The crystal lies 68 meV per atom above another structure of this formula, a measured one (COD 1528085) in space group C2/m."]}, "run_times": {"this_property": ["Our DFT code, r²SCAN single point with density of states (22 atoms, 5×5×5 k-mesh, 11×11×11 k-mesh for the density of states): 6 s on 16 vCPUs (AMD EPYC)."]}}